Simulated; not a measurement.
{"formula": "Co6NiRh", "space_group": "P-6m2", "property": "magnetocrystalline anisotropy and orbital moments", "method": {"name": "r²SCAN with spin–orbit coupling, in the projected form, by second variation, summed by tetrahedra, without the spins' canting", "program": "dft", "known_error": "On 20 ferromagnetic metals in our tests, given their measured structures and orders, it had the measured easy direction for 16 and the anisotropy constant within a factor of two for 10, but another order can reverse its sign. r²SCAN has no unique form for spins that can tilt. On 60 random magnets with small cells, in the DFT code but with smearing, older PAW data and coarser k-meshes, the spin–orbit part in its multicollinear form, which we trust less, differed from the projected form's by a median of 21%, and had the other sign for 6."}, "notes": ["The anisotropy field is 2K/M, the magnetic hardness is √(K/μ₀M²), and the bound on the energy product is for a coercivity as large as that field.", "The anisotropy is for 0 K, and includes the dipolar energy. We haven't tested the orbital moments against measurements.", "An element's sites are numbered as they come in the structure.", "The remaining notes are on the crystal's structure and ground state.", "r²SCAN puts the magnetic metals Cr, Fe and Co too low in energy beside many of their compounds, so one that has been made can seem unstable, most of all where that element is among its competing phases.", "r²SCAN can give a metal moments that are too large, or that the real one lacks, and can choose the wrong order."], "caution": "The crystal's structure or ground state is in some doubt; see the notes after the results.", "structure": {"cell": {"a": 5.049, "c": 4.042}, "sites": [["Co", "3j", 0.5067, 0.4933, 0], ["Co", "3k", 0.8321, 0.1679, 0.5], ["Ni", "1a", 0, 0, 0], ["Rh", "1d", "1/3", "2/3", 0.5]], "relaxed_in": "r²SCAN", "starting_structure": "a calculated one from the Alexandria database"}, "values": {"anisotropy_constant_MJ_per_m3": 0.55, "anisotropy_energy_meV_per_magnetic_atom": 0.043, "easy_axis": "c", "direction_is_clear_of_the_k_point_error": true, "anisotropy_field_T": 0.84, "magnetic_hardness_parameter": 0.51, "bound_on_the_energy_product_kJ_per_m3": 533, "spin_magnetisation_T": 1.64, "orbital_moments_μB": {"spins along c": {"Co1": 0.088, "Co2": 0.084, "Ni": 0.046, "Rh": 0.05}, "spins along a": {"Co1": 0.08, "Co2": 0.084, "Ni": 0.044, "Rh": 0.045}}}, "ground_state": {"method": "r²SCAN", "program": "dft", "energy_above_hull_meV_per_atom": 31, "magnetic_order": "ferromagnetic"}, "notes_on_the_results": {"notes": ["Spin–orbit coupling is added to the collinear state by second variation. In r²SCAN the spin moments within atomic spheres are Co1 1.99, Co2 2.00, Ni 0.77, Rh 0.76 μB. The magnetic atoms are taken to be those of Co1, Co2 and Ni.", "The easy axis is c. Spins at right angles to it, along a, cost 0.043 meV per magnetic atom more, so K = 0.55 MJ/m³, to within about 0.07 from the k-points and how they are summed.", "In meV per magnetic atom, the energy along a less that along c is made of +0.0296 from spin–orbit coupling in second variation with smearing, +0.0117 from removing the smearing and +0.0021 from the dipolar fields between the atoms (without a sample's shape). Half the change in each element's spin–orbit energy is Co +0.0098, Ni +0.0182, Rh −0.0008. That splits what two elements cause together equally between them, and would add up to the first part if second order were exact.", "Orbital moments are means over a site's atoms, projected on orthogonalised (Löwdin) atomic orbitals, in second variation, and positive where parallel to the atom's spin.", "The dipolar part is summed over the spin density of the run without spin–orbit coupling. It leaves out each atom's field on itself, taking an atom to be all the points that lie nearest to it.", "In its projected form, r²SCAN sees the spin density only along the direction that is being tested, so a tilt of the spins away from that direction has no exchange field. Symmetry lets the spins cant when they lie along some of these directions. The projected form leaves out the energy of that canting, which can exceed the whole anisotropy, and reverse its sign.", "The finest k-mesh has 15,552 points. The directions' energies are summed on it by tetrahedra, which have no smearing but converge more slowly with the k-mesh. The density, the spin and orbital moments and the elements' shares have a Gaussian smearing of 0.1 eV. The PAW data and the cutoff, of 561 eV, are the defaults of the DFT code.", "The remaining notes are on the crystal's structure and ground state.", "The ground state leaves out spin–orbit coupling, which is strong on Rh, and can change or remove the moments, and with them the order and any gap."]}, "run_times": {"this_property": ["r²SCAN single point (8 atoms, 576 k-points, spin-polarised): 38 s on 4 vCPUs (Intel Xeon).", "NumPy and SciPy, dipolar sum over the spin density: 4 s on 4 vCPUs (Intel Xeon).", "r²SCAN single point with force-theorem magnetic anisotropy, continued from the converged state, 2 runs (8 atoms, 576 k-points, spin-polarised): 4.7 min (4,608-point k-mesh for the non-self-consistent bands) and 11 min (15,552-point k-mesh for the non-self-consistent bands) on 4 vCPUs (Intel Xeon).", "Together these used 64 vCPU-minutes."]}}